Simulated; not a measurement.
{"formula": "La4MnSi3O13", "space_group": "P6_3", "property": "phonon spectrum", "method": {"name": "harmonic phonons by finite displacements in r²SCAN+U", "program": "The DFT code for the forces and phonopy 4.13 for the interpolation, with our own scripts for the force constants and sums", "known_error": "In our tests of r²SCAN on magnetic insulators, mostly with a U, the highest optical frequency at Γ, without any longitudinal shift, was typically 1% from the measured one and at worst 35% (17 crystals), and the entropy, which lacks the spins' part, up to 22% too low (4)."}, "notes": ["The force constants are from frozen waves at 4 distinct wavevectors, on a superlattice that is at least 14 Å across.", "The LO–TO splitting is from Born charges and ε∞ found by perturbation theory with PBEsol+U, on the crystal as relaxed in PBEsol+U, with a U of 3.9 eV on Mn, so the longitudinal modes and the highest frequency are less sure than the rest.", "The sums over the modes are given whether or not the crystal survives to each temperature, and leave out anharmonicity, thermal expansion and the spins' part.", "An instability between the calculated wavevectors could be missed, as could a weak one to a uniform strain.", "The Debye temperature is that of a Debye spectrum with the same mean frequency, and can lie far from the usual one, which rests on the sound waves.", "The dispersion's lines are in the reciprocal axes of the conventional cell, and run from Γ up to the wave that doubles the primitive cell. A point with * is interpolated, which is least sure for the lowest branches, and can make a real mode imaginary. At ζ = 0 the longitudinal modes have their shift for that direction. Only the lowest and the highest modes are listed, and … stands for the rest.", "The remaining notes are on the crystal's structure and ground state.", "In our tests on oxides of divalent Mn or Ni, the gap in r²SCAN with a U was mostly too narrow, by up to 1.8 eV.", "r²SCAN+U can choose the wrong magnetic order, or give one to a crystal that really has none."], "caution": "The crystal's structure or ground state is in some doubt; see the notes after the results.", "structure": {"cell": {"a": 9.596, "c": 7.036}, "sites": [["La", "2b", "1/3", "2/3", 0], ["La", "6c", 0.0159, 0.2444, 0.2539], ["Mn", "2b", "1/3", "2/3", 0.4968], ["Si", "6c", 0.0291, 0.4046, 0.7565], ["O", "2a", 0, 0, 0.3213], ["O", "6c", 0.0541, 0.2971, 0.594], ["O", "6c", 0.1099, 0.3769, 0.9472], ["O", "6c", 0.1318, 0.597, 0.7152], ["O", "6c", 0.163, 0.6661, 0.2797]], "relaxed_in": "r²SCAN+U (U = 1.7 eV on Mn)", "starting_structure": "a guess, made by putting other elements into another crystal's structure, and relaxing or resizing it with learned potentials"}, "values": {"has_imaginary_modes": false, "highest_frequency_cm-1": 1016, "optical_frequencies_at_gamma_cm-1": [73, 73, 81, 81, 100, 102, 102, 102, 102, 103, 110, 110, 111, 115, 123, 123, 128, 129, 129, 130, 142, 142, 153, 161, 161, 165, 166, 166, 178, 182, 182, 184, 191, 192, 192, 197, 197, 200, 204, 204, 209, 209, 214, 214, 220, 229, 229, 232, 234, 234, 238, 241, 243, 243, 254, 254, 270, 270, 271, 275, 280, 280, 288, 295, 316, 362, 362, 363, 363, 376, 382, 382, 391, 391, 396, 411, 411, 436, 438, 438, 443, 471, 471, 478, 501, 501, 509, 511, 511, 512, 512, 524, 528, 535, 535, 542, 559, 560, 560, 849, 849, 851, 851, 855, 855, 866, 869, 869, 872, 872, 888, 912, 912, 918, 918, 920, 931, 931, 938, 954, 954, 959, 1016], "frequencies_at_zone_boundary_cm-1": {"M": [51, 54, 60, 61, 74, 82, 85, 86, 95, 97, 104, 106, 111, 115, 119, 119, 121, 123, 124, 126, 127, 127, 130, 130, 131, 142, 143, 145, 148, 163, 171, 177, 178, 184, 188, 192, 194, 195, 198, 199, 202, 202, 208, 211, 214, 218, 219, 224, 227, 230, 236, 238, 244, 247, 249, 250, 261, 262, 265, 269, 275, 277, 280, 285, 285, 286, 301, 314, 350, 363, 364, 369, 377, 378, 380, 383, 392, 405, 411, 423, 425, 452, 456, 457, 472, 473, 480, 499, 502, 505, 510, 510, 515, 520, 522, 524, 529, 549, 553, 560, 566, 569, 847, 848, 849, 854, 856, 856, 865, 868, 868, 876, 880, 881, 909, 911, 918, 920, 928, 932, 936, 943, 955, 986, 992, 1010], "A": [58, 58, 59, 59, 92, 92, 102, 102, 106, 106, 111, 111, 114, 114, 122, 122, 124, 124, 130, 130, 132, 132, 153, 153, 154, 154, 155, 155, 157, 157, 174, 174, 176, 176, 179, 179, 185, 185, 190, 190, 198, 198, 206, 206, 212, 212, 222, 222, 222, 222, 226, 226, 244, 244, 246, 246, 247, 247, 275, 275, 276, 276, 288, 288, 289, 289, 295, 295, 360, 360, 371, 371, 383, 383, 395, 395, 407, 407, 416, 416, 427, 427, 434, 434, 481, 481, 490, 490, 509, 509, 512, 512, 518, 518, 526, 526, 537, 537, 545, 545, 559, 559, 849, 849, 849, 849, 853, 853, 881, 881, 881, 881, 912, 912, 912, 912, 912, 912, 937, 937, 941, 941, 946, 946, 985, 985], "L": [70, 70, 81, 81, 88, 88, 97, 97, 103, 103, 108, 108, 109, 109, 115, 115, 123, 123, 130, 130, 136, 136, 141, 141, 147, 147, 155, 155, 162, 162, 170, 170, 174, 174, 184, 184, 189, 189, 192, 192, 199, 199, 208, 208, 213, 213, 218, 218, 225, 225, 235, 235, 238, 238, 246, 246, 253, 253, 271, 271, 281, 281, 285, 285, 290, 290, 301, 301, 359, 359, 364, 364, 384, 384, 389, 389, 402, 402, 409, 409, 428, 428, 455, 455, 484, 484, 487, 487, 506, 506, 515, 515, 518, 518, 526, 526, 539, 539, 544, 544, 556, 556, 847, 847, 851, 851, 854, 854, 883, 883, 887, 887, 893, 893, 904, 904, 916, 916, 931, 931, 951, 951, 961, 961, 980, 980]}, "dispersion_cm-1": {"(ζ, 0, 0)": {"ζ = 0": [0, 0, 0, 73, 73, 81, 83, 100, 102, 102, 102, 103, 104, 110, 110, 111, 115, 123, 123, 128, "…", 947, 954, 959, 994, 1016], "ζ = 1/4*": [28, 31, 58, 71, 73, 78, 80, 91, 95, 98, 103, 104, 111, 112, 114, "…", 942, 956, 971, 995, 1013], "ζ = 1/2": [51, 54, 60, 61, 74, 82, 85, 86, 95, 97, 104, 106, 111, 115, 119, 119, "…", 943, 955, 986, 992, 1010]}, "(ζ, ζ, 0)": {"ζ = 0": [0, 0, 0, 73, 73, 81, 83, 100, 102, 102, 102, 103, 104, 110, 110, 111, 115, 123, 123, 128, "…", 947, 954, 959, 994, 1016], "ζ = 1/3*": [59, 59, 59, 66, 66, 69, 84, 84, 97, 106, 106, 111, 114, 114, 116, 120, 120, 124, 125, 125, 125, 129, 129, "…", 930, 930, 933, 949, 949, 989, 1000, 1000], "ζ = 1/2": [51, 54, 60, 61, 74, 82, 85, 86, 95, 97, 104, 106, 111, 115, 119, 119, "…", 943, 955, 986, 992, 1010]}, "(0, 0, ζ)": {"ζ = 0": [0, 0, 0, 73, 73, 81, 81, 100, 102, 102, 102, 102, 103, 110, 110, 111, 115, 123, 123, 128, 129, 129, 136, 142, 142, "…", 934, 947, 954, 954, 960, 1016], "ζ = 1/4*": [31, 34, 70, 72, 75, 85, 94, 95, 102, 103, 105, 108, 109, 109, 118, "…", 944, 950, 953, 967, 1006], "ζ = 1/2": [58, 58, 59, 59, 92, 92, 102, 102, 106, 106, 111, 111, 114, 114, 122, 122, 124, 124, 130, 130, 132, 132, 153, 153, 154, 154, 155, 155, 157, 157, "…", 912, 912, 937, 937, 941, 941, 946, 946, 985, 985]}}, "density_of_states": {"bin_width_cm-1": 100, "percent_of_modes": [7, 25, 21, 8, 9, 11, 0, 0, 9, 9, 0]}, "mean_frequency_cm-1": 394, "mean_frequency_by_element_cm-1": {"La": 137, "Mn": 165, "Si": 591, "O": 445}, "debye_temperature_of_the_mean_frequency_K": 756, "widest_gap_cm-1": 277, "branch_groups": [{"branches": 68, "range_cm-1": [0, 333], "kinetic_energy_percent": {"O": 48, "La": 35}}, {"branches": 34, "range_cm-1": [349, 569], "kinetic_energy_percent": {"O": 85, "Si": 14}}, {"branches": 6, "range_cm-1": [846, 856], "kinetic_energy_percent": {"O": 97}}, {"branches": 18, "range_cm-1": [865, 1016], "kinetic_energy_percent": {"O": 57, "Si": 42}}], "zero_point_energy_meV_per_atom": 73.3, "vibrational_free_energy_meV_per_atom": {"50 K": 73, "100 K": 71, "200 K": 62, "298 K": 45, "600 K": -42, "1000 K": -212}, "vibrational_entropy_J_per_K_mol_atoms": {"50 K": 1.4, "100 K": 5.3, "200 K": 13.4, "298 K": 20.0, "600 K": 34.4, "1000 K": 46.4}, "isochoric_heat_capacity_J_per_K_mol_atoms": {"50 K": 3.2, "100 K": 8.5, "200 K": 14.8, "298 K": 18.3, "600 K": 22.6, "1000 K": 24.0}, "isochoric_specific_heat_at_298_K_J_per_g_K": 0.425, "mean_on_site_force_constant_N_per_m": {"La": 196, "Mn": 103, "Si": 741, "O": 251}, "rms_displacement_along_one_axis_at_298_K_Å": {"La": 0.071, "Mn": 0.086, "Si": 0.067, "O": 0.092}, "rms_displacement_along_one_axis_at_0_K_Å": {"La": 0.033, "Mn": 0.046, "Si": 0.041, "O": 0.059}, "rms_displacement_by_axis_at_298_K_Å": {"La": {"c": 0.068, "perpendicular to c": 0.073}, "Mn": {"c": 0.074, "perpendicular to c": 0.091}, "Si": {"c": 0.069, "perpendicular to c": 0.066}, "O": {"c": 0.092, "perpendicular to c": 0.092}}}, "ground_state": {"method": "r²SCAN+U", "program": "dft", "energy_above_hull_meV_per_atom": 0, "magnetic_order": "ferromagnetic", "kind_of_order_is_decided_in_this_method": false}, "notes_on_the_results": {"notes": ["The optical frequencies at Γ are without the shift of the longitudinal modes, which takes none above the highest.", "The zone's boundary is listed only where a wave doubles the cell. The softest mode there has 64% of its kinetic energy on La and 21% on O, and moves the atoms mostly along c.", "The forces are those of its calculated ferromagnetic order at 0 K.", "The remaining notes are on the crystal's structure and ground state.", "The magnetic order is undecided, since the lowest states are too close to rank with confidence.", "The gap depends on the order: in r²SCAN+U and on the same k-points, another state, with opposed spins and no net moment, has a gap that is 0.08 eV wider."]}, "run_times": {"this_property": ["r²SCAN+U single point, 190 runs (spin-polarised): from 21 s (42 atoms, 48 k-points) to 6.1 min (84 atoms, 24 k-points) on 16 vCPUs, summing to 6.7 h.", "PBEsol+U single point (42 atoms, 36 k-points, spin-polarised): 57 s on 4 vCPUs (Intel Xeon).", "PBEsol+U single point (42 atoms, 96 k-points, spin-polarised): 14 s on 16 vCPUs (AMD EPYC).", "PBEsol+U relaxation (42 atoms, 36 k-points, spin-polarised, 6 steps): 20 s on 16 vCPUs (AMD EPYC).", "PBEsol+U single point with band energies, 2 runs (42 atoms, 96 k-points, spin-polarised): 29 s (bands at 24 k-points) and 2.0 min (bands at 48 k-points) on 16 vCPUs.", "PBEsol+U DFPT permittivity and Born charges with their ground state (42 atoms, 36 k-points, further k-points of its own for the field's response, spin-polarised): 1.9 min on 16 vCPUs (Intel Xeon).", "phonopy, phonon spectrum and thermal properties from given force constants (42 atoms): 27 s on 4 vCPUs (Intel Xeon).", "phonopy, phonon density of states from given force constants (42 atoms): 9 s on 4 vCPUs (Intel Xeon).", "phonopy, phonon dispersion from given force constants (42 atoms): 3 s on 4 vCPUs (Intel Xeon).", "Together these used 108 vCPU-hours."]}}